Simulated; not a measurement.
{"formula": "Tl2MnZr2S6", "space_group": "C2/m", "property": "electric field gradients and quadrupole couplings", "method": {"name": "r²SCAN+rVV10", "program": "dft", "known_error": "In our tests on 74 crystals, none a known magnet or with a U, 83 quadrupole couplings lay typically 10% from the measured ones, but small ones can be far off, and in four salts with nearly degenerate d orbitals Fe's Mössbauer splittings were mostly 1.6 to 3 times too large."}, "notes": ["The gradients are for atoms at rest. Vzz is the tensor's principal value of largest size. A coupling is the size of eQVzz/h, for the isotope's tabulated quadrupole moment Q (Stone, IAEA, INDC(NDS)-0833, 2021). A site's number counts its element's sites in the structure's order.", "Spin–orbit coupling is left out, which can move the gradients at and beside Tl. In our tests it moved some heavy elements' by next to nothing, and Bi's in Bi₂Se₃ by over half.", "We haven't compared a gradient at Tl with measurement, so the known error doesn't cover it.", "The gradients are those of the magnetic state, whose order, uneven filling of the orbitals or slight distortion can give a site a gradient or an asymmetry that the structure's symmetry forbids. Where it makes a site's atoms differ, the largest is given. An NQR line leaves out the hyperfine field of that order, which would split it.", "The remaining notes are on the crystal's structure and ground state.", "Without a U, the gap in r²SCAN+rVV10 of a compound with moments on an open d shell can be several times too narrow.", "r²SCAN+rVV10 can choose the wrong magnetic order, or give one to a crystal that really has none."], "caution": "Some of these results are doubtful; see the notes after them.", "values": {"sites": {"Tl": {"Vzz_1e21_V_per_m2": -9.65, "asymmetry": 0.17}, "Mn": {"Vzz_1e21_V_per_m2": -0.88, "asymmetry": 0.67, "Vzz_axis": "towards a neighbouring S", "isotope": "55Mn", "quadrupole_coupling_size_MHz": 7.01, "highest_NQR_line_MHz": 1.96}, "Zr": {"Vzz_1e21_V_per_m2": -0.66, "asymmetry": 0.82, "isotope": "91Zr", "quadrupole_coupling_size_MHz": 2.82, "highest_NQR_line_MHz": 0.768}, "S1": {"Vzz_1e21_V_per_m2": -1.03, "asymmetry": 0.73, "isotope": "33S", "quadrupole_coupling_size_MHz": 1.74, "highest_NQR_line_MHz": 0.942}, "S2": {"Vzz_1e21_V_per_m2": 2.2, "asymmetry": 0.92, "isotope": "33S", "quadrupole_coupling_size_MHz": 3.7, "highest_NQR_line_MHz": 2.09}}}, "structure": {"cell": {"a": 6.421, "b": 11.115, "c": 7.802, "beta": 105.65}, "sites": [["Tl", "4g", 0, 0.1653, 0], ["Mn", "2c", 0, 0, 0.5], ["Zr", "4h", 0, 0.3331, 0.5], ["S", "4i", 0.274, 0, 0.3095], ["S", "8j", 0.2324, 0.1684, 0.6921]], "relaxed_in": "r²SCAN+rVV10", "starting_structure": "a calculated one from the Alexandria database"}, "ground_state": {"method": "r²SCAN+rVV10", "program": "dft", "energy_above_hull_meV_per_atom": 2, "magnetic_order": "antiferromagnetic"}, "notes_on_the_results": {"notes": ["By Löwdin's projections, Mn's d orbitals hold 5.34 electrons, and dxy + dx²−y² − (dxz + dyz)/2 − dz² is −0.02, with z along the axis of Vzz. These counts move charge from anions to cations, so they compare only between sites with like neighbours, and to about 0.03 electron. A positive imbalance makes Vzz more positive, but uneven p orbitals, which aren't counted, often outweigh it.", "Where the asymmetry is near 1, Vzz's sign and axis say little."]}, "run_times": {"this_property": ["r²SCAN+rVV10 single point with electric field gradients (22 atoms, 90 k-points, spin-polarised): 47 s on 16 vCPUs (Intel Xeon).", "r²SCAN+rVV10 single point (22 atoms, 90 k-points, spin-polarised): 63 s on 16 vCPUs (Intel Xeon).", "Together these used 29 vCPU-minutes."]}}